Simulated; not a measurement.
{"material": "Mo₀.₂₅W₀.₇₅S₂ on HfSe₂", "family": "stacked monolayers of transition-metal dichalcogenides", "design": {"first": "HfSe2", "second": "Mo0.25W0.75S2"}, "what": "The band offsets of one monolayer on another. The barrier for an electron is the second sheet's conduction edge less the first's, and for a hole the first's valence edge less the second's. Where a sheet's two faces are of different elements, the one named last faces the other sheet. A polar sheet's free structure may be given either way up. No sheet's stability was tested. Structures are Cartesian, in Å.", "method": "Each free sheet is relaxed in r²SCAN+rVV10 within its structure type, after a rough relaxation in PBEsol. Its band edges against the vacuum are HSE06's, with r²SCAN's shift by spin–orbit coupling. A slightly strained common cell, relaxed in r²SCAN+rVV10, adds the dipole that joining makes. It stands for a twisted or incommensurate stack, on which the spacing and binding depend. The sheets' mixing of states and screening of each other are left out, as are excitons, and an alloy is one ordered cell. All is in VASP, without spin polarisation.", "check_against_measurements": {"summary": "Five measured barriers for electrons, all between dichalcogenides of Mo, W or Pt, were missed by 0.07 eV on average, and the difference between two that share a sheet by 0.13 eV, against 0.29 for predicting no change. Three are differences of excitons' energies that neglect their binding, so are probably too small (Baranowski 2017, Catanzaro 2023, Zhao 2024), one is converted from a valence offset (Li 2021, with Goryca 2019's gaps), and the only one from tunnelling spectra was missed by 0.26 eV (Zhang 2025). No polar sheet, no sheet of Zr, Hf or Pd, and no gap or binding energy was checked.", "properties": {"barrier for electrons": {"bar": "missed, with only five measured junctions and four independent changes, where it asks for six of each (their error in a change was 0.13 eV, against 0.29 for predicting none)", "least_change_taken_as_resolved": "0.3 eV"}}, "failed": {"barrier for holes": "an error in a change of 1.12 eV, against a bar of 0.35 and 1.07 for predicting no change, mostly through three doubtful measurements among nine"}}, "caution": "Some of these results are doubtful; see the notes after them.", "first": {"name": "HfSe2", "formula": "HfSe2", "structure_type": "octahedra, like CdI₂", "edges_against_the_facing_vacuum_eV": {"r2SCAN": {"valence": -5.887, "conduction": -4.928}, "HSE06": {"valence": -6.115, "conduction": -4.794}, "HSE06_with_spin_orbit_shift": {"valence": -5.924, "conduction": -4.792}}, "edges_in_this_cell's_zone": ["Γ", "M"], "gap_eV": 1.132, "least_direct_gap_eV": 2.052, "vacuum_rise_from_far_to_facing_side_eV": -0.0, "before_relaxing": {"symbols": ["Se", "Hf", "Se"], "cell": [[3.861, 0.0, 0.0], [-1.9305, 3.343724, 0.0], [0.0, 0.0, 17.046895]], "positions": [[-0.0, 2.229149, 7.0], [0.0, 0.0, 8.523448], [1.9305, 1.114575, 10.046895]]}, "relaxed": {"symbols": ["Se", "Hf", "Se"], "cell": [[3.752469, 0.0, 0.0], [-1.876235, 3.249734, 0.0], [0.0, 0.0, 17.114778]], "positions": [[-0.0, 2.166489, 7.0], [-0.0, 0.0, 8.557389], [1.876235, 1.083245, 10.114778]]}}, "second": {"name": "Mo0.25W0.75S2", "formula": "MoW3S8", "structure_type": "trigonal prisms, with the metals ordered in a 2×2 cell", "edges_against_the_facing_vacuum_eV": {"r2SCAN": {"valence": -5.96, "conduction": -4.065}, "HSE06": {"valence": -6.17, "conduction": -3.912}, "HSE06_with_spin_orbit_shift": {"valence": -5.996, "conduction": -3.948}}, "edges_in_this_cell's_zone": ["K", "K"], "gap_eV": 2.048, "least_direct_gap_eV": 2.048, "vacuum_rise_from_far_to_facing_side_eV": -0.0, "before_relaxing": {"symbols": ["S", "Mo", "S", "S", "W", "S", "S", "W", "S", "S", "W", "S"], "cell": [[6.3142, 0.0, 0.0], [-3.1571, 5.468258, 0.0], [0.0, 0.0, 17.153204]], "positions": [[-0.0, 1.822753, 7.0], [0.0, 0.0, 8.576602], [-0.0, 1.822753, 10.153204], [-1.57855, 4.556881, 7.0], [-1.57855, 2.734129, 8.576602], [-1.57855, 4.556881, 10.153204], [3.1571, 1.822753, 7.0], [3.1571, 0.0, 8.576602], [3.1571, 1.822753, 10.153204], [1.57855, 4.556881, 7.0], [1.57855, 2.734129, 8.576602], [1.57855, 4.556881, 10.153204]]}, "relaxed": {"symbols": ["S", "Mo", "S", "S", "W", "S", "S", "W", "S", "S", "W", "S"], "cell": [[6.348721, 0.0, 0.0], [-3.17436, 5.498154, 0.0], [0.0, 0.0, 17.122658]], "positions": [[-0.0, 1.835131, 7.0], [-0.0, 0.0, 8.561329], [-0.0, 1.835131, 10.122658], [-1.58509, 4.580588, 7.0], [-1.58176, 2.752206, 8.561329], [-1.58509, 4.580588, 10.122658], [3.17436, 1.832718, 7.002283], [-0.0, 5.491895, 8.561329], [3.17436, 1.832718, 10.120376], [1.58509, 4.580588, 7.0], [1.58176, 2.752206, 8.561329], [1.58509, 4.580588, 10.122658]]}}, "alignment": "type I, with both carriers lowest in HfSe₂", "barriers_from_first_into_second_eV": {"electron": 0.819, "hole": 0.096}, "stack": {"principal_strains": [[0.0136, 0.0136], [-0.013, -0.013]], "spacing_A": 3.436, "rigid_binding_meV_per_A2": 15.62, "rise_of_second_sheet_by_the_dipole_eV": -0.024, "before_relaxing": {"symbols": ["Se", "Hf", "Se", "Se", "Hf", "Se", "Se", "Hf", "Se", "Se", "Hf", "Se", "Se", "Hf", "Se", "Se", "Hf", "Se", "Se", "Hf", "Se", "Se", "Hf", "Se", "Se", "Hf", "Se", "Se", "Hf", "Se", "Se", "Hf", "Se", "Se", "Hf", "Se", "Se", "Hf", "Se", "Se", "Hf", "Se", "Se", "Hf", "Se", "Se", "Hf", "Se", "Se", "Hf", "Se", "Se", "Hf", "Se", "Se", "Hf", "Se", "S", "Mo", "S", "S", "W", "S", "S", "W", "S", "S", "W", "S", "S", "Mo", "S", "S", "W", "S", "S", "W", "S", "S", "W", "S", "S", "Mo", "S", "S", "W", "S", "S", "W", "S", "S", "W", "S", "S", "Mo", "S", "S", "W", "S", "S", "W", "S", "S", "W", "S", "S", "Mo", "S", "S", "W", "S", "S", "W", "S", "S", "W", "S", "S", "Mo", "S", "S", "W", "S", "S", "W", "S", "S", "W", "S", "S", "Mo", "S", "S", "W", "S", "S", "W", "S", "S", "W", "S"], "cell": [[16.57835, 0.0, 0.0], [8.289177, 14.357271, 0.0], [0.0, 0.0, 23.576436]], "positions": [[14.833261, 4.030111, 7.0], [17.014623, 3.778229, 8.557389], [16.142078, 5.793285, 10.114778], [11.343082, 2.51882, 7.0], [13.524444, 2.266937, 8.557389], [12.651899, 4.281994, 10.114778], [7.852903, 1.007528, 7.0], [10.034264, 0.755646, 8.557389], [9.16172, 2.770702, 10.114778], [18.759713, 9.319632, 7.0], [20.941075, 9.06775, 8.557389], [20.06853, 11.082806, 10.114778], [15.269534, 7.808341, 7.0], [17.450895, 7.556458, 8.557389], [16.578351, 9.571515, 10.114778], [11.779355, 6.297049, 7.0], [13.960716, 6.045167, 8.557389], [13.088172, 8.060223, 10.114778], [8.289176, 4.785757, 7.0], [10.470537, 4.533875, 8.557389], [9.597993, 6.548931, 10.114778], [4.798997, 3.274466, 7.0], [6.980358, 3.022583, 8.557389], [6.107813, 5.03764, 10.114778], [1.308818, 1.763174, 7.0], [3.490179, 1.511292, 8.557389], [2.617634, 3.526348, 10.114778], [14.396988, 0.251882, 7.0], [0.0, 0.0, 8.557389], [15.705805, 2.015056, 10.114778], [19.195986, 13.097861, 7.0], [21.377347, 12.845979, 8.557389], [12.215626, 0.503765, 10.114778], [15.705807, 11.58657, 7.0], [17.887168, 11.334687, 8.557389], [17.014623, 13.349744, 10.114778], [12.215628, 10.075278, 7.0], [14.396989, 9.823396, 8.557389], [13.524444, 11.838452, 10.114778], [8.725449, 8.563986, 7.0], [10.90681, 8.312104, 8.557389], [10.034265, 10.32716, 10.114778], [5.23527, 7.052695, 7.0], [7.416631, 6.800812, 8.557389], [6.544086, 8.815869, 10.114778], [18.32344, 5.541403, 7.0], [3.926452, 5.289521, 8.557389], [19.632257, 7.304577, 10.114778], [12.651901, 13.853507, 7.0], [14.833262, 13.601625, 8.557389], [5.671541, 1.25941, 10.114778], [9.161721, 12.342216, 7.0], [11.343083, 12.090333, 8.557389], [10.470538, 14.10539, 10.114778], [22.249892, 10.830924, 7.0], [7.852904, 10.579042, 8.557389], [23.558709, 12.594098, 10.114778], [19.847991, 8.713744, 16.576436], [20.440855, 10.425193, 15.015107], [19.847991, 8.713744, 13.453778], [3.860945, 5.641237, 16.576436], [21.026873, 7.347468, 15.015107], [3.860945, 5.641237, 13.453778], [16.888352, 9.741514, 16.574153], [18.666625, 5.303434, 15.015107], [16.888352, 9.741514, 13.45606], [17.482774, 6.665406, 16.576436], [18.076563, 8.369485, 15.015107], [17.482774, 6.665406, 13.453778], [13.927152, 10.764783, 16.576436], [14.520016, 12.476232, 15.015107], [13.927152, 10.764783, 13.453778], [14.518456, 7.692276, 16.576436], [15.106034, 9.398507, 15.015107], [14.518456, 7.692276, 13.453778], [10.967513, 11.792552, 16.574153], [12.745786, 7.354472, 15.015107], [10.967513, 11.792552, 13.45606], [11.561935, 8.716445, 16.576436], [12.155724, 10.420524, 15.015107], [11.561935, 8.716445, 13.453778], [15.111319, 4.611667, 16.576436], [15.704183, 6.323116, 15.015107], [15.111319, 4.611667, 13.453778], [15.702623, 1.53916, 16.576436], [16.290201, 3.245391, 15.015107], [15.702623, 1.53916, 13.453778], [12.15168, 5.639436, 16.574153], [13.929953, 1.201356, 15.015107], [12.15168, 5.639436, 13.45606], [12.746102, 2.563329, 16.576436], [13.339891, 4.267408, 15.015107], [12.746102, 2.563329, 13.453778], [9.19048, 6.662705, 16.576436], [9.783344, 8.374155, 15.015107], [9.19048, 6.662705, 13.453778], [9.781784, 3.590199, 16.576436], [10.369362, 5.29643, 15.015107], [9.781784, 3.590199, 13.453778], [6.230841, 7.690475, 16.574153], [8.009114, 3.252395, 15.015107], [6.230841, 7.690475, 13.45606], [6.825263, 4.614367, 16.576436], [7.419052, 6.318447, 15.015107], [6.825263, 4.614367, 13.453778], [10.374647, 0.509589, 16.576436], [10.967511, 2.221039, 15.015107], [10.374647, 0.509589, 13.453778], [19.255128, 11.794353, 16.576436], [19.842705, 13.500584, 15.015107], [19.255128, 11.794353, 13.453778], [7.415008, 1.537359, 16.574153], [17.482458, 11.45655, 15.015107], [7.415008, 1.537359, 13.45606], [16.298607, 12.818522, 16.576436], [16.892396, 14.522601, 15.015107], [16.298607, 12.818522, 13.453778], [4.453808, 2.560628, 16.576436], [5.046672, 4.272077, 15.015107], [4.453808, 2.560628, 13.453778], [13.334289, 13.845392, 16.576436], [5.63269, 1.194352, 15.015107], [13.334289, 13.845392, 13.453778], [18.072519, 3.588398, 16.574153], [11.561619, 13.507588, 15.015107], [18.072519, 3.588398, 13.45606], [2.088592, 0.51229, 16.576436], [2.68238, 2.216369, 15.015107], [2.088592, 0.51229, 13.453778], [8.006313, 12.815821, 16.576436], [0.31, 0.17, 15.015107], [8.006313, 12.815821, 13.453778], [8.597617, 9.743315, 16.576436], [9.185195, 11.449546, 15.015107], [8.597617, 9.743315, 13.453778], [21.625023, 13.843591, 16.574153], [6.824947, 9.405511, 15.015107], [21.625023, 13.843591, 13.45606], [22.219446, 10.767483, 16.576436], [22.813235, 12.471563, 15.015107], [22.219446, 10.767483, 13.453778]]}, "relaxed": {"symbols": ["Se", "Hf", "Se", "Se", "Hf", "Se", "Se", "Hf", "Se", "Se", "Hf", "Se", "Se", "Hf", "Se", "Se", "Hf", "Se", "Se", "Hf", "Se", "Se", "Hf", "Se", "Se", "Hf", "Se", "Se", "Hf", "Se", "Se", "Hf", "Se", "Se", "Hf", "Se", "Se", "Hf", "Se", "Se", "Hf", "Se", "Se", "Hf", "Se", "Se", "Hf", "Se", "Se", "Hf", "Se", "Se", "Hf", "Se", "Se", "Hf", "Se", "S", "Mo", "S", "S", "W", "S", "S", "W", "S", "S", "W", "S", "S", "Mo", "S", "S", "W", "S", "S", "W", "S", "S", "W", "S", "S", "Mo", "S", "S", "W", "S", "S", "W", "S", "S", "W", "S", "S", "Mo", "S", "S", "W", "S", "S", "W", "S", "S", "W", "S", "S", "Mo", "S", "S", "W", "S", "S", "W", "S", "S", "W", "S", "S", "Mo", "S", "S", "W", "S", "S", "W", "S", "S", "W", "S", "S", "Mo", "S", "S", "W", "S", "S", "W", "S", "S", "W", "S"], "cell": [[16.57835, 0.0, 0.0], [8.289177, 14.357271, 0.0], [0.0, 0.0, 23.666725]], "positions": [[14.832708, 4.031517, 7.001289], [17.014284, 3.778869, 8.539437], [16.141748, 5.794464, 10.078997], [11.343439, 2.518919, 7.00122], [13.523844, 2.266806, 8.539002], [12.652883, 4.280863, 10.079349], [7.851874, 1.007499, 7.001297], [10.034374, 0.755743, 8.538414], [9.15928, 2.768265, 10.075329], [18.760516, 9.319578, 7.001677], [20.941468, 9.067771, 8.539686], [20.071062, 11.079652, 10.076205], [15.268807, 7.807548, 7.001395], [17.451214, 7.5561, 8.539064], [16.575608, 9.570341, 10.068578], [11.780403, 6.296712, 7.001518], [13.960597, 6.044984, 8.540237], [13.087529, 8.0599, 10.079025], [8.289017, 4.785458, 7.0], [10.471116, 4.533909, 8.539325], [9.600619, 6.547693, 10.068841], [4.798946, 3.273696, 7.00128], [6.980474, 3.022022, 8.539692], [6.104169, 5.039654, 10.073221], [1.309218, 1.763298, 7.001932], [3.490727, 1.511701, 8.539807], [2.620915, 3.525674, 10.076854], [14.396654, 0.251404, 7.001568], [0.000175, -0.000422, 8.539971], [15.705934, 2.018567, 10.069417], [19.196598, 13.098014, 7.001292], [21.377242, 12.845734, 8.539406], [12.215049, 0.504775, 10.079364], [15.705613, 11.587196, 7.001934], [17.887348, 11.335047, 8.539777], [17.018165, 13.352018, 10.074218], [12.215154, 10.075045, 7.001042], [14.396608, 9.822902, 8.539292], [13.523901, 11.841386, 10.076323], [8.725167, 8.564589, 7.001693], [10.906885, 8.312706, 8.539037], [10.035091, 10.327213, 10.079387], [5.235407, 7.053418, 7.001444], [7.416063, 6.800745, 8.539638], [6.545569, 8.819358, 10.077741], [18.323177, 5.540919, 7.001076], [3.926145, 5.289379, 8.538336], [19.631483, 7.303289, 10.078826], [12.6533, 13.853907, 7.001157], [14.832776, 13.602039, 8.54003], [5.671401, 1.259287, 10.081187], [9.161307, 12.341999, 7.001241], [11.343406, 12.09017, 8.53842], [10.470899, 14.101435, 10.072545], [22.249529, 10.830271, 7.001115], [7.852862, 10.578921, 8.539506], [23.554898, 12.593391, 10.076242], [19.849334, 8.715184, 16.662786], [20.440949, 10.426442, 15.086108], [19.848316, 8.718378, 13.509565], [3.861268, 5.640402, 16.661332], [4.448321, 7.347727, 15.085524], [3.862465, 5.639215, 13.506373], [16.888858, 9.740898, 16.664907], [18.666187, 5.303342, 15.084965], [16.890747, 9.742355, 13.523547], [17.481549, 6.664539, 16.663663], [18.077695, 8.369635, 15.08939], [17.483261, 6.666902, 13.508531], [13.927082, 10.76575, 16.66296], [14.518131, 12.47568, 15.087768], [13.929757, 10.76232, 13.512573], [14.519582, 7.690577, 16.66312], [15.107566, 9.397941, 15.089706], [14.523017, 7.690167, 13.508332], [10.966928, 11.792436, 16.659764], [12.746346, 7.355153, 15.085288], [10.969259, 11.794038, 13.50981], [11.561034, 8.715999, 16.662531], [12.154707, 10.420644, 15.086211], [11.558933, 8.716208, 13.508166], [15.110173, 4.613454, 16.66198], [15.704892, 6.322544, 15.085794], [15.110407, 4.610269, 13.50718], [15.702871, 1.537864, 16.665627], [16.289041, 3.245729, 15.089417], [15.703632, 1.535277, 13.520781], [12.152216, 5.640238, 16.659526], [13.928969, 1.199497, 15.088753], [12.150454, 5.642889, 13.509621], [12.744613, 2.563179, 16.663939], [13.338272, 4.267788, 15.084585], [12.745015, 2.561939, 13.508174], [9.190727, 6.664374, 16.666725], [9.782413, 8.375218, 15.088771], [9.188276, 6.665607, 13.521002], [9.78391, 3.588833, 16.663534], [10.370167, 5.298084, 15.089221], [9.785092, 3.59256, 13.513887], [6.229253, 7.691235, 16.661716], [8.010355, 3.250976, 15.088343], [6.230027, 7.686336, 13.514286], [6.823222, 4.612826, 16.664214], [7.417329, 6.318118, 15.09123], [6.828123, 4.61205, 13.516383], [10.374685, 0.51112, 16.662545], [10.968291, 2.220727, 15.086322], [10.374167, 0.510351, 13.507086], [19.256552, 11.794253, 16.663203], [19.843632, 13.501502, 15.086441], [19.253731, 11.79641, 13.512942], [7.414996, 1.536174, 16.660302], [17.481733, 11.456905, 15.090609], [7.416221, 1.536766, 13.509109], [16.295946, 12.819299, 16.663038], [8.602587, 0.165726, 15.085701], [16.293032, 12.815415, 13.51397], [4.455089, 2.561586, 16.664121], [5.046685, 4.271534, 15.086476], [4.454176, 2.562952, 13.507415], [13.334881, 13.844743, 16.663677], [5.633468, 1.194553, 15.085631], [13.334238, 13.845203, 13.507015], [18.072466, 3.589326, 16.660991], [11.561293, 13.507323, 15.087099], [18.068424, 3.587954, 13.51508], [2.088234, 0.512745, 16.665257], [2.682504, 2.2188, 15.088438], [2.086524, 0.516152, 13.517505], [8.006626, 12.815771, 16.662329], [0.310839, 0.169652, 15.091651], [8.011499, 12.817882, 13.512133], [8.597717, 9.742259, 16.664158], [9.186201, 11.44839, 15.085551], [8.595777, 9.740748, 13.508542], [21.624926, 13.84227, 16.661608], [6.824036, 9.404534, 15.085744], [21.62793, 13.842715, 13.51095], [22.218507, 10.767261, 16.660933], [22.813623, 12.471405, 15.085043], [22.218394, 10.767632, 13.504585]]}}, "notes_on_the_results": {"warnings": ["One barrier is too near zero for this method to settle the type of alignment."]}, "run_times": ["r²SCAN+rVV10 relaxation of a free sheet in VASP, on 9×9 k-points (3 atoms): 416 s on 16 vCPUs (AMD EPYC).", "r²SCAN and HSE06 bands of a free sheet in VASP, on 12×12 k-points (3 atoms): 106 s on 16 vCPUs (Intel Xeon).", "r²SCAN bands of a free sheet with spin–orbit coupling in VASP, on 24×24 k-points (3 atoms): 241 s on 16 vCPUs (AMD EPYC).", "r²SCAN+rVV10 relaxation of a free sheet in VASP, on 5×5 k-points (12 atoms): 1,694 s on 16 vCPUs (AMD EPYC).", "r²SCAN and HSE06 bands of a free sheet in VASP, on 6×6 k-points (12 atoms): 238 s on 60 vCPUs (Intel Xeon).", "r²SCAN bands of a free sheet with spin–orbit coupling in VASP, on 6×6 k-points (12 atoms): 165 s on 60 vCPUs (Intel Xeon).", "r²SCAN+rVV10 search for the stack's spacing in VASP, on 2×2 k-points (141 atoms): 7,160 s on 60 vCPUs (AMD EPYC).", "r²SCAN+rVV10 relaxation of the stack in VASP, on 2×2 k-points (141 atoms): 6,801 s on 60 vCPUs (AMD EPYC).", "r²SCAN+rVV10 energy and dipole of the stack in VASP, on 2×2 k-points (141 atoms): 3,338 s on 60 vCPUs (AMD EPYC).", "r²SCAN+rVV10 energy and dipole of the stack's lower sheet in VASP, on 2×2 k-points (57 atoms): 1,842 s on 60 vCPUs (AMD EPYC).", "r²SCAN+rVV10 energy and dipole of the stack's upper sheet in VASP, on 2×2 k-points (84 atoms): 1,383 s on 60 vCPUs (Intel Xeon)."]}